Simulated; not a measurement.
{"formula": "IrSbTe", "space_group": "P2_13", "property": "point defect", "of": {"defect": "Se on Te's site"}, "method": {"name": "HSE06 supercell at one k-point, with the atoms held where r²SCAN left them after a search in PBEsol, and corrected for its size", "program": "VASP 6.6.1, with our DFT code for the band gap and the permittivities, and pydefect 0.10.1 for the correction", "known_error": "This sort of defect wasn't checked systematically, but donors' levels deeper than 0.1 eV were 0.3 eV from measured ones on average, and anion vacancies' 0.5 eV."}, "notes": ["An electron that might trap itself beside it wasn't sought. Only the nearest neighbours are listed, so longer bonds may be left out."], "caution": "Some of these results are doubtful; see the notes after them.", "structure": {"cell": {"a": 6.448}, "sites": [["Ir", "4a", 0.0021, 0.0021, 0.0021], ["Sb", "4a", 0.6268, 0.6268, 0.6268], ["Te", "4a", 0.3749, 0.3749, 0.3749]], "relaxed_in": "r²SCAN", "starting_structure": "a calculated one from the Materials Project"}, "values": {"host_band_gap_eV": 1.26, "stable_charges": [0], "transition_levels": []}, "ground_state": {"method": "r²SCAN", "program": "our DFT code", "energy_above_hull_meV_per_atom": 0, "magnetic_order": "none"}, "notes_on_the_results": {"notes": ["Charges from +2 to −2 were calculated, in a supercell of 48 atoms whose images lie 11.2 Å apart. There, at one mean-value k-point, away from Γ, VASP relaxed 13 defect structures with PBEsol, and then, with r²SCAN, the best at each charge that the defect held. A relaxation stops, often at its first step in the second functional, once it is predicted to gain under 4 meV more in the first or 8 meV in the second, and that gain is counted. One that runs out of steps may have up to 50 meV left. The size correction (after Kumagai and Oba) uses a static permittivity of 23.", "VASP then ran HSE06 on one of the defect's structures and on the perfect cell, with the atoms held. Those are the states that were stable in r²SCAN or might become so, and the hybrid hasn't tested any other charge. The valence-band top is the perfect cell's highest level, moved by r²SCAN's step from its k-point to the true top, and the gap of 1.3 eV is HSE06's by our DFT code. These values leave out spin–orbit coupling, which narrows the ground state's gap by 0.03 eV.", "The defect is neutral at every Fermi level, with no level found in the gap. No positive state was found to be stable in the gap. No negative state was found to be stable in the gap.", "Counting from the valence-band top, the study from r²SCAN's energies, in the same gap, has no level in the gap.", "At a charge of 0, it has 3 Ir at 2.65 Å and 1 Sb at 2.71 Å, where Te had 3 Ir at 2.69 Å and 1 Sb at 2.81 Å.", "Another form of this crystal is 4 meV per atom lower, so this one may be unstable to a distortion that this supercell can't hold.", "The remaining notes are on the crystal's structure and ground state.", "Without spin–orbit coupling, a narrow gap in r²SCAN of a compound of Sb, Te, Hg or Tl can be too wide as well as too narrow."]}, "run_times": {"this_property": ["Our DFT code, r²SCAN single point (12 atoms, 32 k-points): 9 s on 4 vCPUs (AMD EPYC).", "Our DFT code, HSE06 single point with band energies (12 atoms, 54 k-points, bands at 3 k-points): 92 s on 16 vCPUs (AMD EPYC).", "Our DFT code, r²SCAN single point with band energies (12 atoms, 5×5×5 k-mesh, bands at 4 k-points): 13 s on 4 vCPUs (AMD EPYC).", "Our DFT code, r²SCAN DFPT Γ-point phonons, permittivity and Born charges with their ground state (12 atoms, 5×5×5 k-mesh, further k-points of its own for the field's response): 53 s on 16 vCPUs (AMD EPYC).", "pydefect, finite-size charge corrections, 12 runs: 2 to 3 s each on 4 vCPUs, summing to 33 s.", "Its runs, timed or not, include those on the perfect crystal, and the semilocal search for the defect's structures."]}}